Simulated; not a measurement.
{"series": "Crystals of M(C9H12)(C6H10)(CO) (C9H12 is C1=CC2CC=CC(C1)C2; C6H10 is C=C(C)C(=C)C)", "what_changes": "the metal M, or the crystal's form", "about": "These values are gathered from the members' own records, and the series may have further members that aren't given here. A pair of members is compared in the methods that have both. The methods disagree on it if two put it in opposite orders, each by more than any stated margin, and it's otherwise too close to tell if one is within that margin. Signs are counted likewise. A percentage is null where the mean size is within the margin. Agreement between methods doesn't show that they're right.", "quantities": [{"quantity": "the static energy of sublimation, in kJ/mol", "methods_and_checks": ["Plane-wave PAW DFT in VASP 6.6.1, at 520 eV, without spin–orbit coupling. rev-vdW-DF2 relaxed the crystal, with its cell and in its starting symmetry unless a mode at Γ proved clearly unstable, and the free molecule. r²SCAN-D4, r²SCAN+rVV10 and, in all but the dearest crystals, PBE0-D4 are single points on those structures. The compound is taken to stay this crystal and to evaporate whole: melting, other crystal forms, the loss of a ligand and decomposition weren't calculated, so a value doesn't show that it can be sublimed. In a check against measurements, rev-vdW-DF2 met our marks for enthalpies and temperatures, but missed our mark for changes between like compounds. They're mostly halides, carbonyls, cyclopentadienyls and β-diketonates, with no amide or alkoxide. Some vibrations, single points and gases' shapes were redone after its first scores. On 69 measured crystals the enthalpy's mean error was 13% in rev-vdW-DF2, 13% in r²SCAN-D4, 19% in r²SCAN+rVV10 and 11% in PBE0-D4, with biases of +8%, +3%, +17% and +3%. Part of that is the measurements', as two of one compound differ by 13% on average, in the 39 that have several. In rev-vdW-DF2 the change between 92 like pairs was off by 14 kJ/mol (81% of its mean size), with the right sign in 40 of the 53 changes of 10 kJ/mol or more. On 29, the kelvins at which a measured pressure is reached were off by 8%, 12%, 8% and 12%, in that order of methods, and the pressures by a mean 1.0, 1.6, 1.0 and 1.7 powers of ten. For the 16 metal-organics, hypothetical packings included, log10 of the calculated pressure over the measured one averaged +1.2, +1.9, +0.1 and +2.4, and 9 M(acac)3's entropies of sublimation were 12 to 20% too high, which r²SCAN+rVV10's high enthalpies offset. Hypothetical packings were off by 24% in 25 enthalpies and 15% in 6 temperatures, in rev-vdW-DF2. The worst temperature, ZrBr4's, was off by -44%."], "members": [{"member": "Ru(C9H12)(C6H10)(CO) in P-1, COD 4084665", "rev-vdW-DF2": 111.6, "r²SCAN-D4": 99.7, "r²SCAN+rVV10": 118.3, "PBE0-D4": 93.4}, {"member": "Os(C9H12)(C6H10)(CO) in P-1, hypothetical, packed as its analogue in COD 4084665", "rev-vdW-DF2": 111.9, "r²SCAN-D4": 100.2, "r²SCAN+rVV10": 118.1, "PBE0-D4": 95.5}], "agreement": {"margin": 2.0, "all methods": {"on_each_member's_sign": {"agree": 2, "disagree": 0}, "on_each_pair's_order": {"agree": 0, "disagree": 0, "too_close_to_tell": 1}}, "r²SCAN-D4 against rev-vdW-DF2": {"on_each_member's_sign": {"agree": 2, "disagree": 0}, "on_each_pair's_order": {"agree": 0, "disagree": 0, "too_close_to_tell": 1}, "mean_difference": -11.8, "mean_absolute_difference_as_percent_of_the_mean_size": 10.6, "mean_absolute_difference_in_changes_between_members_as_percent_of_their_mean_size": null}, "r²SCAN+rVV10 against rev-vdW-DF2": {"on_each_member's_sign": {"agree": 2, "disagree": 0}, "on_each_pair's_order": {"agree": 0, "disagree": 0, "too_close_to_tell": 1}, "mean_difference": 6.45, "mean_absolute_difference_as_percent_of_the_mean_size": 5.8, "mean_absolute_difference_in_changes_between_members_as_percent_of_their_mean_size": null}, "PBE0-D4 against rev-vdW-DF2": {"on_each_member's_sign": {"agree": 2, "disagree": 0}, "on_each_pair's_order": {"agree": 0, "disagree": 0, "too_close_to_tell": 1}, "mean_difference": -17.3, "mean_absolute_difference_as_percent_of_the_mean_size": 15.5, "mean_absolute_difference_in_changes_between_members_as_percent_of_their_mean_size": null}}}]}